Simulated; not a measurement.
{"formula": "Ni4Rh3", "space_group": "I4/mmm", "property": "plasma frequency and Fermi velocity", "method": {"name": "r²SCAN", "program": "The DFT code and BoltzTraP2 26.3.1", "known_error": "In our tests on 28 metals, its plasma frequencies missed the measured ones by 13% in the median and were mostly too high, most of all in the magnets Fe and FeSn, at 1.7 and 2.6 times the measured."}, "notes": ["BoltzTraP2 interpolated the bands from 245 irreducible k-points. The sums over the Fermi surface are at 300 K, without spin–orbit coupling. The plasma frequency is Drude's, unscreened. All electrons are taken to have one mean free path λ, which isn't calculated. Correlations that make electrons heavier are left out.", "These are the figures of the magnetic order that is given, and can change much with that order.", "The remaining notes are on the crystal's structure and ground state.", "r²SCAN can give a metal moments that are too large, or that the real one lacks, and can choose the wrong order."], "caution": "The crystal's structure or ground state is in some doubt; see the notes after the results.", "structure": {"cell": {"a": 2.612, "c": 24.959}, "sites": [["Ni", "4e", 0, 0, 0.138], ["Ni", "4e", 0, 0, 0.428], ["Rh", "2a", 0, 0, 0], ["Rh", "4e", 0, 0, 0.29]], "relaxed_in": "r²SCAN", "starting_structure": "a calculated one from the Alexandria database"}, "values": {"plasma_frequency_eV": 6.36, "rms_fermi_velocity_1e5_m_per_s": 4.39, "resistivity_times_mean_free_path_1e-16_ohm_m2": 5.98, "lowest_plasma_frequency_eV": 5.01, "highest_plasma_frequency_eV": 6.94, "resistivity_times_mean_free_path_along_best_axis_1e-16_ohm_m2": 4.96, "resistivity_times_mean_free_path_along_worst_axis_1e-16_ohm_m2": 10.2, "spin_polarisation_of_current_percent": 11}, "ground_state": {"method": "r²SCAN", "program": "dft", "energy_above_hull_meV_per_atom": 39, "magnetic_order": "ferromagnetic"}, "notes_on_the_results": {"notes": ["The plasma frequency is 6.94 eV in the ab plane and 5.01 along c, with a root mean square of 6.36.", "The resistivity times λ is 4.96 × 10⁻¹⁶ Ω m² in the ab plane and 10.2 along c, with a harmonic mean of 5.98.", "The mean plasma frequency is 4.74 eV for the majority spin and 4.25 eV for the minority spin, which add in squares. In these sums the two spins have 0.24 and 0.74 states per eV and atom, with root-mean-square velocities of 6.58 and 3.38 × 10⁵ m/s. With one relaxation time, the current's spin polarisation is 11%, in favour of the majority spin.", "The remaining notes are on the crystal's structure and ground state.", "Another structure of this formula, one from Alexandria in space group C2/m, lies 21 meV per atom below the crystal.", "The ground state leaves out spin–orbit coupling, which is strong on Rh, and can change or remove the moments, and with them the order and any gap."]}, "run_times": {"this_property": ["r²SCAN single point with band energies, 3 runs (7 atoms, 1,024 k-points, spin-polarised): from 7 s (bands at 108 k-points) to 25 s (bands at 320 k-points) on 16 vCPUs, summing to 50 s.", "BoltzTraP2, band interpolation and Boltzmann transport, 2 runs (7 atoms): 20 s (27 bands, 108 irreducible k-points) and 21 s (28 bands, 245 irreducible k-points) on 4 vCPUs (AMD EPYC).", "Together these used 16 vCPU-minutes."]}}